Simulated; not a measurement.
{"formula": "PbZrF6", "space_group": "Fm-3m", "property": "electric field gradients and quadrupole couplings", "method": {"name": "r²SCAN", "program": "dft", "known_error": "In our tests on 74 crystals, 83 quadrupole couplings of various elements lay typically 10% from the measured ones, and within 25% four times in five, though small ones can be far off."}, "notes": ["The gradients are for atoms at rest. Vzz is the tensor's principal value of largest size.", "Spin–orbit coupling is left out, which can move the gradients at and beside Pb. In our tests it moved some heavy elements' by next to nothing, and Bi's in Bi₂Se₃ by over half.", "The remaining notes are on the crystal's structure and ground state.", "The gap of a halide in r²SCAN is typically 25 to 35% too narrow, by our tests.", "With spin–orbit coupling a gap in r²SCAN is usually too narrow, so it needn't be nearer the real one than the gap without."], "caution": "The crystal's structure or ground state is in some doubt; see the notes after the results.", "values": {"sites": {"Pb": {"Vzz_1e21_V_per_m2": 0.0}, "Zr": {"Vzz_1e21_V_per_m2": 0.0}, "F": {"Vzz_1e21_V_per_m2": 5.07, "asymmetry": 0.0, "Vzz_axis": "along ⟨100⟩ (towards a neighbouring Zr)"}}}, "structure": {"cell": {"a": 8.946}, "sites": [["Pb", "4a", 0, 0, 0], ["Zr", "4b", 0.5, 0.5, 0.5], ["F", "24e", 0.2746, 0, 0]], "relaxed_in": "r²SCAN", "starting_structure": "a calculated one from the Open Quantum Materials Database"}, "ground_state": {"method": "r²SCAN", "program": "dft", "energy_above_hull_meV_per_atom": 67, "magnetic_order": "none"}, "notes_on_the_results": {"notes": ["Among the atoms of F, Vzz lies along 3 different directions.", "By Löwdin's projections, F's p orbital along the axis of Vzz holds 1.80 electrons, and the two across it 1.90 each on average. These counts move charge from anions to cations, so they compare only between sites with like neighbours, and to about 0.03 electron. In our tests an imbalance of under 0.2 electron followed the gradient poorly.", "The remaining notes are on the crystal's structure and ground state.", "The crystal lies 67 meV per atom above another structure of this formula, one from the Materials Project in space group Cmme."]}, "run_times": {"this_property": ["r²SCAN single point with electric field gradients (8 atoms, 6×6×6 k-mesh): 7 s on 4 vCPUs (Intel Xeon).", "r²SCAN single point (8 atoms, 6×6×6 k-mesh): 6 s on 4 vCPUs (Intel Xeon).", "Together these used 52 vCPU-seconds."]}}